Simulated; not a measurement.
{"formula": "LaMgIn4O8", "space_group": "R3m", "property": "orbital make-up of the electronic states", "method": {"name": "r²SCAN, with Löwdin's projections of the states", "program": "our DFT code", "known_error": "In our tests on 61 crystals, our DFT code and VASP agreed within 0.05 eV on a centre and 1 point on a share nine times in ten, but another choice of orbitals often changes a share by 10 to 60% of itself, and typically moves a centre by 0.1 eV, or by 0.3 for an early metal's d and 0.7 for a metal's p."}, "notes": ["Our DFT code projects the states on free atoms' orbitals, made orthogonal by Löwdin's method, and our own script averages over energy, so counts and shares are approximate.", "A shell's centre is the mean energy of the middle 80% of its filled states, over all its element's atoms, and its marks are the means around their 10% and 90% points. Its count includes its share of the bonds, so a formally empty shell has one too.", "What a shell has below the lowest energy that is counted, as in the 2s bands of N, O and F, is left out, so its count can be short.", "Energies are from the Fermi level, and states are counted down to −12 eV, or −17 for In 5s. A shell may have gaps between its marks, so its centre is a mean and needn't be a level. Weight in a distant band can pull a mark far out, and the centre too.", "Densities of states are of both spins, and are converged to about 5%, except beside narrow peaks and in dips. Those at the Fermi level are averaged over about 0.1 eV, so beside a steep edge they take in its tail.", "The rest of the states lies in shells that aren't named, such as most elements' outer s, or in no orbital, as between the atoms. Most metals' empty p shells aren't projected on, so their neighbours' counts and shares take in part of that weight.", "The d shell of La is wide enough to take in part of the neighbours' states, so its weight in the filled states and at the Fermi level can be too high.", "The f shell of La is empty in the free atom, so its count is mixed in from other states, and its weight in the filled states and at the Fermi level depends much on the projection.", "These states are calculated without spin–orbit coupling, which would split In 5p."], "structure": {"cell": {"a": 6.588, "c": 15.862}, "sites": [["La", "3a", 0, 0, 0], ["Mg", "3a", 0, 0, 0.3776], ["In", "3a", 0, 0, 0.757], ["In", "9b", 0.1671, 0.8329, 0.2123], ["O", "3a", 0, 0, 0.1439], ["O", "3a", 0, 0, 0.6199], ["O", "9b", 0.1506, 0.8494, 0.4658], ["O", "9b", 0.1905, 0.8095, 0.9585]], "relaxed_in": "r²SCAN", "starting_structure": "a calculated one from the Alexandria database"}, "values": {"filled_shells": {"La 5d": {"electrons_per_atom": 1.2, "centre_eV": -5.52, "lower_mark_eV": -7.5, "upper_mark_eV": -4.1}, "La 4f": {"electrons_per_atom": 0.2, "centre_eV": -4.88, "lower_mark_eV": -7.0, "upper_mark_eV": -3.0}, "In 5s": {"electrons_per_atom": 0.7, "centre_eV": -7.29, "lower_mark_eV": -8.3, "upper_mark_eV": -2.0}, "In 5p": {"electrons_per_atom": 0.7, "centre_eV": -5.96, "lower_mark_eV": -7.3, "upper_mark_eV": -4.2}, "O 2p": {"electrons_per_atom": 4.9, "centre_eV": -5.21, "lower_mark_eV": -7.4, "upper_mark_eV": -3.9}}, "states_at_the_fermi_level_per_eV_per_atom": 0.11, "mean_states_per_eV_per_atom_in_ranges_from_the_fermi_level": {"−1.5 to 0 eV": 0.045, "−0.3 to 0 eV": 0.091, "0 to 0.3 eV": 0.12, "0 to 1.5 eV": 0.099}, "shares_at_the_fermi_level_percent": {"In 5s": 34, "O 2p": 31, "In 5p": 14, "La 5d": 2, "La 4f": 2, "the rest": 17}, "states_at_the_fermi_level_per_eV_per_atom_of_its_element": {"La 5d": 0.033, "La 4f": 0.026, "In 5s": 0.13, "In 5p": 0.052, "O 2p": 0.06}}, "ground_state": {"method": "r²SCAN", "program": "our DFT code", "energy_above_hull_meV_per_atom": 108, "magnetic_order": "none"}, "notes_on_the_results": {"notes": ["Within 1.5 eV of the Fermi level the density of states, per eV and atom and averaged over about 0.1 eV, is highest (0.43) at the upper end of that range. Unaveraged, it is under 0.002, as in a gap or a very light band, from about +0.57 to +1.02 eV.", "The remaining notes are on the crystal's structure and ground state.", "The ground state's Fermi level lies about 2.1 eV above a gap of about 1.4 eV, with 1 electron between them for every 14 atoms, and about 0.6 eV below a gap of about 0.4 eV, with 1 hole between them for every 14 atoms."]}, "run_times": {"this_property": ["Our DFT code, r²SCAN single point with density of states (14 atoms, 7×7×7 k-mesh, 12×12×12 k-mesh for the density of states): 38 s on 16 vCPUs (AMD EPYC)."]}}